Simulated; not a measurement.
{"step": "Ni(CH3N(CH3)CH2CHN(CH3)CH3)Cl2* → NiCl2* + CH3N(CH3)CH2CHN(CH3)CH3*", "face": "NiAl(100)", "about": "Part of a network of reactions for the thermal atomic layer deposition of NiAl on itself. The slab was cut from the crystal at rev-vdW-DF2's lattice (a = 2.881 Å), and is 8.6 Å thick, with its lowest 57% of atoms held and Al outermost. In rev-vdW-DF2 its surface energy is 26% above that of the lowest face that was tried, (110), at chemical potentials midway between those of the film's equilibria with its two neighbouring solids. In rev-vdW-DF2's tests of this slab with Cl, CO and an adatom, a finer k-mesh than the energies' moved an energy of adsorption by up to 0.02 eV (1.4%), a wider cell (where the site was the same) by 0.007 eV (0.4%), and more held layers by 0.03 eV (1.9%), where the percentages are of those energies' mean size.", "method": "Plane-wave PAW DFT in our DFT code. rev-vdW-DF2 made the structures and vibrations, from starts that learned potentials proposed, and r²SCAN+rVV10, optB88-vdW and RPBE are single points on those structures. optB88-vdW is close kin to rev-vdW-DF2, so their agreement shows little, and RPBE has no dispersion, so it binds large fragments too weakly. A star marks what is adsorbed. Each fragment is alone in its cell on a clean face, where a film that grows is crowded and rough. Energies are electronic, with no zero-point energy unless they say so. The slab is Al72Ni54, with its lowest 72 atoms held, in a cell of 1.49 nm² by 27.5 Å, with a dipole correction. Its k-mesh is 2×2 shifted for structures and 3×3 shifted for energies, which are extrapolated from a Gaussian smearing of 0.2 eV. Each energy had a search for lower electronic states. rev-vdW-DF2's also tested for a magnet, and the other methods have spin only where it found one. Wavenumbers are with the slab held still, so by the reduced mass the stretch of a bond to one of its atoms is too low, by up to about half where that atom is much the lighter. Reactants and products are each at their lowest found, and apart, from runs that aren't among those timed here. For a metal complex that any cycle doses, a whole silane, H2, O2, O3 and N2O, that is only among the forms in which it lands from the gas. Atoms count as bonded within 1.22 times the sum of their covalent radii plus 0.1 Å, and hollows of different stacking aren't told apart.", "search": "The learned potential PET-MAD began 32 scans, and refined the lowest, which it also tried at 24 other places. Another learned potential climbed from 32 copies of the lowest tops. DFT tried 2 of the lowest paths, and a lower one may exist. Moves between sites and conformers are taken to be faster than the step. One calculator jumped between all these structures, which is the likely cause of any warning on its trajectory's energy.", "known_errors": ["Against 15 barriers of small molecules on Ru, Rh, Ir and NiAl, derived from measurements (three are those of functionals that match molecular beams, one of them RPBE), the mean absolute error was 0.41 eV (46% of the mean size) in rev-vdW-DF2, 0.50 (55%) in r²SCAN+rVV10, 0.35 (39%) in optB88-vdW and 0.16 (18%) in RPBE. On average rev-vdW-DF2 put the 7 from the gas 0.56 eV (77%) too low, the 5 splittings on the surface 0.29 eV (31%) too low and the 3 recombinations 0.28 eV (22%) too high. In rev-vdW-DF2, 29 differences between them of over 0.2 eV (0.87 on average) were 58% off, and 86% had the right sign. So rev-vdW-DF2 missed our pass mark (0.2 eV and 25%, with differences under 50% off and 85% right in sign). RPBE met it. Trends between faces are barely tested. No measured case had a halogen, a precursor or a large ligand, or was on Mo or a silicide.", "In all 26 whole reactions that were checked against tabulated enthalpies (of metal halides, carbonyls and RuO₄), all four methods put the way from the gaseous precursor to the film too far uphill, by a mean 1.6 to 1.9 eV a molecule (47% to 57% of the mean size). Their spread doesn't show this error, and how it's shared among the steps is unknown.", "A random 162 steps were searched again on PET-MAD alone, about three times as hard and from another seed. In rev-vdW-DF2 its top was over 0.1 eV lower (about 14% of a typical barrier) in 24, and that much higher in 11. Only 10 of the lower ones were converged saddles that lead to the products, and those were at most 0.5 eV lower.", "As a test of the program alone, VASP made r²SCAN+rVV10 single points on the same structures for 1099 steps of smaller fragments without spin. Its barriers differed from our DFT code's by a mean 0.004 eV (0.6% of their mean size), and by at most 0.03."], "outcome": "The top is a saddle that was converged on DFT's forces, with a negative curvature along its mode. DFT relaxations from its two sides gave the structures before and after it. Those could stop at 0.05 eV/Å, so either may be a shelf and no true minimum. The Ni–N distance is already 2.35 Å in the minimum before this saddle, which is past what counts as a bond. ", "top_above_the_reactants_eV": {"r²SCAN+rVV10": 0.29, "optB88-vdW": 0.24, "RPBE": 0.08}, "reaction_energy_eV": {"rev-vdW-DF2": -0.33, "r²SCAN+rVV10": -0.33, "optB88-vdW": -0.28, "RPBE": -0.39, "range": "0.11 eV, 33% of their mean size (0.05 eV without RPBE)", "signs": "agree"}, "rates": {"about": "By transition-state theory, at kT/h over the highest in free energy of the top and the two sides, with no tunnelling, diffusion or count of equivalent paths. Where two fragments meet, a constant is per site, and is to be multiplied by both coverages. The adsorbate's atoms vibrate harmonically on a rigid slab, with imaginary modes and those under 50 cm⁻¹ raised to that, which understates the entropy of what is loosely bound.", "°C": [200, 300, 400], "forward": {"rev-vdW-DF2_zero_point_change_to_the_top_eV": -0.05, "rev-vdW-DF2_prefactor_over_the_top_at_300_°C_per_s": "8.2e+12", "log10_rate_constant_per_s": {"rev-vdW-DF2": [10.6, 11.1, 11.4], "r²SCAN+rVV10": [10.3, 10.8, 11.1], "optB88-vdW": [10.8, 11.2, 11.5], "RPBE": [12.5, 12.6, 12.7], "range": [2.2, 1.8, 1.6], "range_without_RPBE": [0.5, 0.4, 0.4]}}, "backward": {"rev-vdW-DF2_zero_point_change_to_the_top_eV": -0.04, "rev-vdW-DF2_prefactor_over_the_top_at_300_°C_per_s": "2.3e+13", "log10_rate_constant_per_s": {"rev-vdW-DF2": [7.4, 8.5, 9.2], "r²SCAN+rVV10": [7.1, 8.2, 9.0], "optB88-vdW": [8.1, 9.1, 9.8], "RPBE": [8.7, 9.5, 10.2], "range": [1.6, 1.3, 1.2], "range_without_RPBE": [1.0, 0.9, 0.8]}}}, "in_rev-vdW-DF2": {"apart": {"Ni(CH3N(CH3)CH2CHN(CH3)CH3)Cl2*": "Ni to 4 Al and 1 Ni; N to 1 Al; C to 1 Al; Cl to 1 Al (×2)", "NiCl2*": "Ni to 4 Al and 1 Ni; Cl to 1 Al (×2)", "CH3N(CH3)CH2CHN(CH3)CH3*": "N to 1 Al (×2); C to 1 Al"}, "along_the_path": {"before": {"eV_against_the_top_on_the_structures_mesh": 0.0, "parting_Ni1–N16_Å": 2.35, "bonded": "Ni to 4 Al; N to 1 Al; C to 1 Al; Cl to 1 Al (×2)"}, "top": {"eV_against_the_top_on_the_structures_mesh": 0.0, "parting_Ni1–N16_Å": 2.5, "bonded": "Ni to 4 Al and 1 Ni; N to 1 Al; C to 1 Al; Cl to 1 Al (×2)"}, "after": {"eV_against_the_top_on_the_structures_mesh": -0.65, "parting_Ni1–N16_Å": 4.63, "bonded": "Ni to 4 Al and 1 Ni; N to 1 Al (×2); C to 1 Al; Cl to 1 Al (×2)"}}, "at_the_top": {"bonds_to_the_slab_Å": {"Ni1–Al(s)": [2.33, 2.38, 2.62, 2.69], "Ni1–Ni(s)": [2.78], "N6–Al(s)": [2.21], "C11–Al(s)": [2.08], "Cl25–Al(s)": [2.28], "Cl26–Al(s)": [2.25]}, "own_bonds_Å": {"C2–N6": 1.49, "N6–C7": 1.48, "N6–C11": 1.52, "C11–C13": 1.54, "C13–N16": 1.5, "N16–C17": 1.48, "N16–C21": 1.47, "Ni1–Cl25": 2.46, "Ni1–Cl26": 2.5}, "bader_charge_e": -3.09, "bader_charges_e": {"Ni1": -0.71, "C2": 0.28, "N6": -1.1, "C7": 0.28, "C11": -0.33, "C13": 0.28, "N16": -0.91, "C17": 0.3, "C21": 0.31, "Cl25": -0.79, "Cl26": -0.79}, "work_function_eV": {"clean": 4.24, "with_it": 3.51}, "d_band_centre_of_the_bonded_atoms_when_clean_eV": -1.97, "largest_move_of_a_slab_atom_Å": 0.2, "wavenumbers_cm-1": "8 55 67 82 91 99 108 128 147 151 152 182 190 206 213 221 245 251 265 272 289 306 317 341 428 432 449 473 531 580 734 800 895 946 974 989 1009 1014 1070 1081 1085 1125 1141 1162 1176 1196 1212 1257 1295 1348 1379 1390 1405 1411 1413 1424 1426 1433 1436 1441 1447 1449 1453 2810 2849 2861 2872 2910 2913 2931 2981 2983 2983 3004 3005 3009 3039 3051", "structure_Å": "Ni1 0.00 0.00 1.42; C2 -5.01 -0.85 3.04; H3 -4.39 -1.64 2.58; H4 -6.04 -1.23 3.15; H5 -4.61 -0.60 4.04; N6 -5.02 0.35 2.17; C7 -5.88 1.37 2.82; H8 -6.92 1.02 2.85; H9 -5.83 2.31 2.26; H10 -5.54 1.55 3.85; C11 -3.62 0.89 1.88; H12 -3.06 -0.04 1.66; C13 -2.80 1.56 3.00; H14 -3.33 1.59 3.97; H15 -2.59 2.61 2.73; N16 -1.46 0.91 3.23; C17 -0.58 1.91 3.87; H18 0.39 1.45 4.10; H19 -0.41 2.75 3.18; H20 -1.03 2.30 4.81; C21 -1.62 -0.23 4.14; H22 -2.11 0.09 5.08; H23 -0.64 -0.66 4.38; H24 -2.22 -1.01 3.66; Cl25 2.25 0.19 2.40; Cl26 -0.02 -2.34 2.28; Ni(s) 0.42 -0.19 -1.32; Al(s) 0.22 1.89 0.00; Al(s) 2.37 -0.13 0.15; Al(s) -1.71 -0.19 -0.16; Al(s) 0.30 -2.22 0.06; Al(s) -5.72 -0.14 0.13; Al(s) -3.69 1.87 0.05"}}, "notes": ["Whatever has over nine atoms other than H is in a wider cell than the rest. Each energy is taken against its own cell's clean slab."], "doubts": ["Some of these results are doubtful; see the notes after them."], "notes_on_the_results": {"doubts": ["On a rigid slab the saddle has no imaginary mode, so its lowest one is left out of the rates."]}, "run_times": ["a search for a fragment's poses with the learned potential PET-MAD (152 atoms): 2,743 s on 16 vCPUs (Intel Xeon).", "a search for a step's saddles with the learned potential PET-MAD (152 atoms): 2,417 s on 16 vCPUs (AMD EPYC).", "rev-vdW-DF2 search for a saddle and its ends in our DFT code, with the learned potential PET-MAD choosing the steps, 3 runs (152 atoms): 323 to 1,225 s each on 16 vCPUs (AMD EPYC).", "rev-vdW-DF2 relaxation of a slab in our DFT code (126 atoms): 69 s on 16 vCPUs (Intel Xeon).", "rev-vdW-DF2 single point on a slab in our DFT code, with a search for lower electronic states, 3 runs (126 to 152 atoms): 41 to 1,353 s each on 16 vCPUs (AMD EPYC, Intel Xeon).", "r²SCAN+rVV10 single point on a slab in our DFT code, with a search for lower electronic states, 2 runs (126 to 152 atoms): 311 to 892 s each on 16 vCPUs (Intel Xeon).", "optB88-vdW single point on a slab in our DFT code, with a search for lower electronic states, 2 runs (126 to 152 atoms): 121 to 259 s each on 16 vCPUs (AMD EPYC, Intel Xeon).", "RPBE single point on a slab in our DFT code, with a search for lower electronic states, 2 runs (126 to 152 atoms): 164 to 196 s each on 16 vCPUs (Intel Xeon).", "searches for saddles and their ends with a learned potential, and not DFT (152 atoms): 13 s on one shared H100.", "rev-vdW-DF2 force constants of an adsorbate by finite differences in our DFT code, 5 runs (152 atoms): 757 to 2,855 s each on 16 vCPUs (AMD EPYC, Intel Xeon)."]}